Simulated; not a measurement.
{"step": "C–C + HCl → C–Cl + H–C", "site": "one of the stack's own C–C bonds", "place": "1.1 Å into the 4H-SiC from interface 1, the Si face, (0001), of 4H-SiC under SiO₂", "stack": "SiO₂ on the polar faces of 4H-SiC (model 4)", "series": ["the reactions of one bond (at C155–C169, one of the stack's own C–C bonds) in a stack of SiO₂ on the polar faces of 4H-SiC (model 4), by the reagent"], "model": "The clean cell has 280 atoms and is 11.1 × 11.1 Å in the plane. It repeats 15 Å of 4H-SiC and 11 Å of amorphous SiO₂, with no vacuum. In the plane the 4H-SiC has r²SCAN's lattice constant (a = 3.078 Å). The film is one small, fully bonded network of about 2.3 g/cm³, which stands in for the glass. Interface 1 has 11 Si–O bonds to the film, with one C adatom on a hollow between three Si (the H3 site) and one C atom on a Si site of the top plane. Interface 2 has six C–Si and three C–O bonds to the film. The cell is one of 48 networks that were annealed by switching bonds under a model of springs, with eight H atoms on chosen sorts of site. The learned potential PET-MAD relaxed the lowest, and r²SCAN chose among eight for a low energy, a clean gap, a small field in the channel and a usual density. The cell was aged until 47 anneals and pushes with PET-MAD proposed nothing that r²SCAN put 0.01 eV lower. r²SCAN then relaxed its atoms and its period. A real interface has many local structures, and this is only one.", "method": "Plane-wave PAW DFT in our DFT code, with waves that fade out about a cutoff of 510 eV and end at 561, the one k-point (¼, ¼, ¼) and 0.01 eV of Gaussian smearing. A model of springs sketched routes for this step, with its possible partners and the sides from which they meet. A learned potential followed those, and proposed 3 routes. The meta-GGA r²SCAN took a single point at each one's top, and relaxed the ends of each, with all atoms free in a fixed lattice. It ran a climbing-image nudged elastic band of five inner images on 2 of them, and the one with about the lowest top is given, with a preference for the named bonds and for low ends. The screened hybrid HSE06 then relaxed that route's ends and band again. The values in the double range-separated hybrid HISS are single points on HSE06's structures. The values in r²SCAN+rVV10 and the GGA RPBE are single points on r²SCAN's structures. The periodic images of each stage's fitted dipole are removed by this study's own model of layered dielectrics. Every functional's start, top and end were solved with a search for lower electronic states. This is one step at one site of one model, and another mechanism can be lower. The energies have no vibrations, tunnelling or temperature.", "known_errors": "Against 10 measured activation energies of H₂'s reaction with dangling bonds and of the H's loss, with zero-point terms, HSE06 was 0.35 eV off on average (16% of their size). That missed our marks, but beat predicting no change between like cases. The others' mean misses were: HISS 0.36 eV (17%), r²SCAN 0.39 eV (18%). At the Si and Ge of a channel, its barriers counted from H₂ in the gas were on average 0.33 eV too low (21%), and its energies to free an H atom 0.48 eV too high (18%). Some of the measured barriers count from H₂ dissolved in the oxide, which could move that first error by 0.1 eV (6%) either way. Those are all in Si, SiGe, SiC or SiO₂, and no other material's, passivant's or step's energy was checked. In 162 cases drawn at random, a wider search from another seed found a top over 0.1 eV lower in r²SCAN for 11, by up to 1.05 eV (65% of its barrier). In 124 cases, VASP's r²SCAN barrier on the same structures differed by 0.01 eV on average (0.9%).", "notes": ["In HSE06 the path from the end has to climb at least 1.05 eV out of a well past the top, which is more than its barrier. So no rate is given that way.", "In HSE06 the path passes a well of at least 1.05 eV, so it is more than one step, and only one of its tops was climbed.", "In r²SCAN the end lies under 0.03 eV below the top, and so is hardly a minimum."], "conventions": "The reaction energy is the end's less the start's. Each is this route's own local minimum, with the reactants or the products side by side, and their lowest form can lie well under it. Atoms keep their numbers in the clean stack, but for added ones and the site's own H, which follow those, and z runs across the layers. Each near atom is given in one periodic image, so a bond may cross the cell's edge. An IAO charge is an atom's charge in our DFT code's intrinsic atomic orbitals.", "bonds_in_HSE06": {"broken": ["C155–C169", "Cl281–H282"], "formed": ["C155–Cl281", "C169–H282"]}, "barrier_eV": {"HSE06": 4.37, "HISS": 4.47, "r²SCAN": 4.37, "r²SCAN+rVV10": 4.39, "RPBE": 4.36}, "reverse_barrier_eV": {"HSE06": 0.14, "HISS": 0.25, "r²SCAN": 0.01, "r²SCAN+rVV10": 0.01, "RPBE": 0.0}, "reaction_energy_eV": {"HSE06": 4.23, "HISS": 4.22, "r²SCAN": 4.36, "r²SCAN+rVV10": 4.39, "RPBE": 4.36}, "eV over the neutral site alone and HCl in the gas": {"start": {"HSE06": 1.23, "HISS": 1.1, "r²SCAN": 0.94, "r²SCAN+rVV10": 0.59, "RPBE": 1.94}, "top": {"HSE06": 5.6, "HISS": 5.57, "r²SCAN": 5.31, "r²SCAN+rVV10": 4.99, "RPBE": 6.3}, "end": {"HSE06": 5.46, "HISS": 5.32, "r²SCAN": 5.3, "r²SCAN+rVV10": 4.98, "RPBE": 6.3}}, "agreement_of_the_functionals": {"spread_of_the_barrier": "0.11 eV, or 3% of HSE06's barrier", "all_give_the_reaction_energy_one_sign": true}, "paths": {"HSE06": {"distance_along_it_angstrom": [0.0, 2.02, 3.87, 5.34, 6.89, 8.76, 9.22], "uncorrected_energy_eV": [0.0, 1.35, 0.29, 2.27, 1.97, 4.37, 4.23], "lengths_angstrom": {"C155–C169": [1.64, 1.62, 1.63, 2.26, 2.7, 2.79, 2.84], "C155–Cl281": [4.38, 3.95, 4.44, 4.3, 3.67, 2.22, 1.88], "C169–H282": [3.61, 1.96, 1.09, 1.12, 1.7, 1.07, 1.05], "Cl281–H282": [1.29, 1.33, 2.51, 2.81, 2.82, 2.15, 2.02]}}, "r²SCAN": {"distance_along_it_angstrom": [0.0, 1.86, 3.41, 4.28, 5.99, 8.05, 8.27], "uncorrected_energy_eV": [0.0, 1.0, 0.99, 1.41, 1.71, 4.37, 4.36], "lengths_angstrom": {"C155–C169": [1.65, 1.64, 1.63, 1.97, 2.68, 2.81, 2.83], "C155–Cl281": [4.38, 4.12, 4.01, 4.26, 3.78, 2.1, 1.95], "C169–H282": [3.6, 2.02, 1.1, 1.07, 1.66, 1.06, 1.05], "Cl281–H282": [1.29, 1.3, 2.22, 2.51, 2.93, 2.11, 2.06]}}}, "hydrogen's_vibrations_in_r²SCAN": {"moving_atoms_with_all_others_held": ["H282"], "harmonic_modes_per_cm": {"start": [461, 592, 2702], "top": [1175, 1356, 3081], "end": [1201, 1360, 3243]}, "note": "The top's unstable mode needs atoms that are held here, so it isn't among these, and the top's zero-point term keeps a mode too many.", "zero_point_energy_to_add_eV": {"barrier": {"H": 0.115, "D": 0.081}, "reverse_barrier": {"H": -0.012, "D": -0.008}, "reaction_energy": {"H": 0.127, "D": 0.09}}}, "rates": {"about": "Estimates as (kT/h) exp(−barrier/kT), with any zero-point term above, and with no entropy or tunnelling. They are for atoms that already lie as at that end, so the supply of a reactant isn't in them. A barrier under 0.15 eV has none, nor has a path with no top between its ends, or an end that is held or that lies over a dip. The isotope ratio is from the harmonic partition functions of the modes above. An error of 0.1 eV is a factor of 18 at 125 °C, and of 6 at 400 °C.", "forward at 125 °C": {"log10_per_second": {"HSE06": -43.9, "HISS": -45.1, "r²SCAN": -43.9, "r²SCAN+rVV10": -44.1, "RPBE": -43.7}, "spread_in_decades": 1.4, "rate_over_that_with_D_for_every_moving_H": 0.5}, "forward at 400 °C": {"log10_per_second": {"HSE06": -20.4, "HISS": -21.2, "r²SCAN": -20.4, "r²SCAN+rVV10": -20.6, "RPBE": -20.4}, "spread_in_decades": 0.8, "rate_over_that_with_D_for_every_moving_H": 0.7}}, "electrons_in_HSE06": {"gap of 4H-SiC, eV": 3.13, "start": {"iao_charges": {"Cl281": -0.16, "H282": 0.22, "C155": -0.79, "C169": -0.1}}, "top": {"iao_charges": {"Cl281": -0.14, "H282": 0.15, "C155": -0.69, "C169": -0.29}, "localised orbitals over the valence edge of 4H-SiC": [{"eV": -0.1, "spin": "both", "filling": 1.0, "largest_shares": {"C153": 0.09, "Cl281": 0.08, "C152": 0.07, "H282": 0.05}}, {"eV": 2.16, "spin": "both", "filling": 0.0, "largest_shares": {"C155": 0.4, "Cl281": 0.21}}]}, "end": {"iao_charges": {"Cl281": 0.06, "H282": 0.16, "C155": -0.81, "C169": -0.32}, "localised orbitals over the valence edge of 4H-SiC": [{"eV": -0.35, "spin": "both", "filling": 1.0, "largest_shares": {"Cl281": 0.1, "C155": 0.08, "C160": 0.05, "C153": 0.04}}, {"eV": 3.56, "spin": "both", "filling": 0.0, "largest_shares": {"C155": 0.11, "Cl281": 0.11, "Si140": 0.06, "C128": 0.03}}]}}, "ends_in_HSE06": {"start": [{"atom": "Cl281", "bonds_angstrom": {"H282": 1.29}}, {"atom": "H282", "bonds_angstrom": {"Cl281": 1.29}}, {"atom": "C155", "bonds_angstrom": {"C169": 1.641, "Si173": 1.914, "Si140": 1.921, "Si172": 1.935}, "bond_angles_degrees": [103.3, 104.4, 106.8, 109.7, 115.2, 116.4]}, {"atom": "C169", "bonds_angstrom": {"H183": 1.086, "C153": 1.632, "C155": 1.641, "C152": 1.647}, "bond_angles_degrees": [104.6, 104.7, 105.0, 113.2, 113.9, 114.2]}], "end": [{"atom": "Cl281", "bonds_angstrom": {"C155": 1.88}}, {"atom": "H282", "bonds_angstrom": {"C169": 1.052}}, {"atom": "C155", "bonds_angstrom": {"Si173": 1.849, "Si172": 1.859, "Cl281": 1.88, "Si140": 2.111}, "bond_angles_degrees": [79.3, 100.0, 103.0, 111.2, 126.7, 139.6]}, {"atom": "C169", "bonds_angstrom": {"H282": 1.052, "H183": 1.076, "C153": 1.561, "C152": 1.594}, "bond_angles_degrees": [97.7, 100.5, 104.6, 105.1, 110.6, 136.7]}]}, "near_atoms_in_HSE06_angstrom": {"start": {"H282": [-1.29, -0.34, 3.73], "C169": [-0.35, -0.28, 0.25], "H183": [-0.36, -0.26, 1.33], "C155": [1.18, 0.15, -0.16], "C153": [-1.49, 0.8, -0.21], "C152": [-0.74, -1.84, -0.14], "Cl281": [-0.8, -1.48, 3.38], "Si140": [1.35, 0.2, -2.08], "C124": [-0.33, -0.29, -2.74], "Si173": [1.7, 1.91, 0.37], "Si170": [-1.18, 2.59, 0.36], "Si138": [-1.6, 0.92, -2.11], "Si137": [-0.76, -1.99, -2.07], "Si172": [2.6, -0.99, 0.5], "O233": [1.55, 2.05, 2.0], "Si167": [-3.26, 0.4, 0.43], "Si166": [-2.51, -2.47, 0.33], "O225": [-3.25, 0.08, 2.07], "C151": [-3.79, -1.25, -0.28], "O264": [-2.9, -2.57, 1.93], "O246": [0.6, -3.4, 2.08], "O234": [2.79, -0.88, 2.13], "C161": [3.45, 2.42, -0.22], "O249": [-0.84, 1.3, 4.44], "C160": [4.32, -0.49, -0.13], "O280": [1.59, 0.12, 4.2], "Si214": [-3.78, -1.37, 2.62], "Si192": [2.66, -0.98, 3.74], "Si190": [0.47, 0.66, 5.22], "O271": [-3.72, -1.41, 4.21], "O229": [-0.24, -0.47, 6.09]}, "top, those over 0.1 Å from the start": {"H282": [0.0, 0.0, 0.0], "C169": [-1.0, -0.35, 0.19], "H183": [-1.14, -0.34, 1.26], "C155": [1.71, 0.28, -0.01], "C153": [-1.81, 0.87, -0.31], "C152": [-0.91, -1.88, -0.23], "Cl281": [0.9, -0.54, 1.88], "Si173": [1.79, 2.08, 0.44], "Si138": [-1.7, 0.96, -2.15], "Si172": [2.85, -1.02, 0.68], "O233": [1.65, 2.23, 2.05], "Si167": [-3.46, 0.46, 0.41], "O225": [-3.36, 0.18, 2.05], "O264": [-2.6, -2.38, 1.98], "O234": [3.45, -1.05, 2.24], "O249": [-0.6, 1.2, 4.27], "C160": [4.45, -0.48, -0.11], "O280": [1.95, 0.11, 4.27], "Si214": [-3.66, -1.32, 2.64], "Si192": [2.92, -1.09, 3.78], "Si190": [0.65, 0.58, 5.11], "O271": [-3.56, -1.36, 4.23], "O229": [-0.09, -0.62, 5.86]}, "end, those over 0.1 Å from the start": {"H282": [-0.07, -0.05, -0.03], "C169": [-1.04, -0.39, 0.19], "H183": [-1.21, -0.41, 1.25], "C155": [1.71, 0.29, 0.1], "C153": [-1.82, 0.87, -0.31], "C152": [-0.92, -1.92, -0.24], "Cl281": [0.93, -0.28, 1.71], "Si173": [1.84, 2.1, 0.42], "Si138": [-1.7, 0.96, -2.15], "Si172": [2.92, -1.02, 0.62], "O233": [1.71, 2.31, 2.03], "Si167": [-3.46, 0.46, 0.41], "O225": [-3.37, 0.18, 2.05], "O264": [-2.61, -2.4, 1.97], "O234": [3.4, -1.09, 2.22], "C161": [3.51, 2.52, -0.25], "O249": [-0.62, 1.21, 4.27], "C160": [4.5, -0.47, -0.12], "O280": [1.87, 0.07, 4.19], "Si214": [-3.66, -1.33, 2.63], "Si192": [2.91, -1.1, 3.77], "Si190": [0.63, 0.57, 5.1], "O271": [-3.56, -1.36, 4.22], "O229": [-0.11, -0.61, 5.87]}}, "other_routes_in_r²SCAN": ["Its top lies 1.77 eV under the given one's, and in it Si214–Cl281 also forms and C169–Cl281 doesn't change as named."], "run_times": ["r²SCAN relaxation in our DFT code (280 atoms): 35 s on 16 vCPUs (AMD EPYC).", "r²SCAN single point with a search for lower states in our DFT code, 4 runs (280 to 282 atoms): 129 to 297 s each on 16 vCPUs (AMD EPYC, AMD EPYC 9755, Intel Xeon).", "sketches of the reaction's routes from a model of springs: 4 s on 2 vCPUs (AMD EPYC).", "searches for saddles and their ends with a learned potential, and not DFT (282 atoms): 67 s on one shared H100.", "r²SCAN single point in our DFT code, 3 runs (282 atoms): 35 to 65 s each on 16 vCPUs (AMD EPYC, Intel Xeon).", "r²SCAN relaxation of a reaction's end in our DFT code, 6 runs (282 atoms): 81 to 427 s each on 16 vCPUs (AMD EPYC, Intel Xeon).", "r²SCAN elastic band in our DFT code, 2 runs (282 atoms): 1,417 to 1,704 s each on 16 vCPUs (Intel Xeon, Intel Xeon 6975P-C).", "HSE06 relaxation in our DFT code (280 atoms): 266 s on 16 vCPUs (AMD EPYC).", "HSE06 single point with a search for lower states in our DFT code (280 atoms): 32 s on one H200.", "HSE06 relaxation of a reaction's end in our DFT code, 2 runs (282 atoms): 15 to 18 s each on one H100.", "HSE06 elastic band in our DFT code (282 atoms): 165 s on one H100.", "HSE06 single point with a search for lower states in our DFT code, 3 runs (282 atoms): 31 to 34 s each on one H100.", "HISS single point with a search for lower states in our DFT code, 3 runs (282 atoms): 49 to 72 s each on one H100.", "HISS single point with a search for lower states in our DFT code (280 atoms): 51 s on one H200.", "RPBE single point with a search for lower states in our DFT code, 4 runs (280 to 282 atoms): 58 to 137 s each on 16 vCPUs (AMD EPYC, AMD EPYC 9755).", "r²SCAN+rVV10 single point with a search for lower states in our DFT code, 4 runs (280 to 282 atoms): 80 to 286 s each on 16 vCPUs (AMD EPYC, Intel Xeon).", "r²SCAN displacements of hydrogen in our DFT code, 3 runs (282 atoms): 154 to 226 s each on 16 vCPUs (AMD EPYC, Intel Xeon)."]}